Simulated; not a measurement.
{"formula": "Y2Fe2Al2C", "space_group": "C2/m", "property": "altermagnetism and spin splitting", "method": {"name": "r²SCAN", "program": "dft", "known_error": "Its classing of a given order agreed with a second analysis for all 137 antiferromagnets in our tests, so it is as sure as the calculated order and structure."}, "notes": ["These values belong to the calculated collinear order, which may well not be the real one, and another order would have others.", "The remaining notes are on the crystal's structure and ground state.", "r²SCAN puts the magnetic metals Cr, Fe and Co too low in energy beside many of their compounds, so one that has been made can seem unstable, most of all where that element is among its competing phases.", "r²SCAN can give a metal moments that are too large, or that the real one lacks, and can choose the wrong order."], "caution": "The crystal's structure or ground state is in some doubt; see the notes after the results.", "values": {"is_altermagnet": false, "largest_spin_moment_within_a_sphere_μB": 2.22}, "structure": {"cell": {"a": 12.335, "b": 3.615, "c": 7.455, "beta": 133.16}, "sites": [["Y", "4i", 0.4347, 0, 0.1428], ["Fe", "4i", 0.1908, 0, 0.3192], ["Al", "4i", 0.1421, 0, 0.6072], ["C", "2a", 0, 0, 0]], "relaxed_in": "r²SCAN", "starting_structure": "a calculated one, made by putting other elements into a structure from the Materials Project or the Crystallography Open Database and relaxing it with the learned potential PET-OMat"}, "ground_state": {"method": "r²SCAN", "program": "dft", "energy_above_hull_meV_per_atom": 73, "magnetic_order": "antiferromagnetic"}, "notes_on_the_results": {"notes": ["In the calculated order, spins are parallel out to 3.62 Å, and opposed in all of the Fe–Fe pairs at 3.76 Å and in all at 5.22 Å. The real crystal's pattern can be another.", "It isn't an altermagnet, since a translation takes one spin's atoms to the other's, which makes the two spins' bands the same at every k-point. None of the orders that were searched is one.", "The remaining notes are on the crystal's structure and ground state.", "The crystal's relaxation moved far from the starting structure."]}}